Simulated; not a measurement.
{"formula": "ScIr3B2", "space_group": "P6/mmm", "property": "magnetic ground state among collinear orders", "method": {"name": "r²SCAN", "program": "dft", "known_error": "On metals with no moment on V to Ni or in an f shell in our tests, it told rightly whether a magnet has a net moment or is an antiferromagnet in 4 of 7, gave moments to 7 of 18 that have no magnetic order, and made weak magnets' moments several times too large."}, "notes": ["The moments are spins alone, and a site's is that within a sphere whose radius is about 0.4 of its atom's shortest bond.", "The values with spin–orbit coupling rest on a further run, with no atom moved and the spins started along c. All the others leave it out.", "r²SCAN can give a metal moments that are too large, or that the real one lacks, and can choose the wrong order."], "caution": "Some of these results are doubtful; see the notes after them.", "structure": {"cell": {"a": 5.539, "c": 2.903}, "sites": [["Sc", "1a", 0, 0, 0], ["Ir", "3g", 0.5, 0, 0.5], ["B", "2c", "1/3", "2/3", 0]], "relaxed_in": "r²SCAN", "starting_structure": "a calculated one from the Materials Project"}, "values": {"magnetic_order": "antiferromagnetic", "kind_of_order_is_decided_in_this_method": false, "net_moment_μB_per_formula_unit": 0.0, "site_moments_μB": {"Sc": [0.25, -0.25]}, "with_spin_orbit": {"sizes_of_spin_moments_μB": {"Sc": 0.25}}, "without_it_on_the_same_k_points": {"sizes_of_spin_moments_μB": {"Sc": 0.25}}, "list_of_orders": [{"order": "the ground state's order (spins opposed in 2/3 of the Sc–Sc pairs at 5.54 Å)", "energy_meV_per_magnetic_atom": -0.8}, {"order": "parallel spins", "energy_meV_per_magnetic_atom": 0}, {"order": "no moments", "energy_meV_per_magnetic_atom": 29}]}, "ground_state": {"method": "r²SCAN", "program": "dft", "energy_above_hull_meV_per_atom": 57}, "notes_on_the_results": {"notes": ["By their coarse meshes of k-points, the list's energies can be several meV off.", "The magnetic order is undecided, since the lowest states are too close to rank with confidence. One of them has a net moment of 0.3 μB per formula unit, and the values are for another. Spins are parallel out to 2.90 Å, and opposed in 2/3 of the Sc–Sc pairs at 5.54 Å and in none at 5.81 Å. The spins form alternating (100) layers, 4.8 Å apart.", "This is the lowest state found from six collinear starts. The list's distances and energies, per Sc, are from rougher runs with fewer k-points, on the structure relaxed from parallel spins. With the full k-points, and relaxed only where that promised a gain, this state lies 1.1 meV per Sc below parallel spins."]}}